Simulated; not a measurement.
{"formula": "Er2Co2Al", "space_group": "Immm", "property": "electron–phonon coupling and superconductivity", "method": {"name": "An attempt at harmonic phonons and their coupling to the electrons by linear response in r²SCAN, without spin–orbit coupling, and then at the isotropic Eliashberg equations, with an assumed μ* of 0.13, the conventional value (arXiv:cond-mat/9604124), which we take at the phonons' root mean square energy", "program": "our DFT code", "known_error": "In our tests on 39 superconductors it gave 0.3 to 5.5 times the measured transition temperature, and typically 1.3 times, on 20 its λ was typically 1.5 times the value inferred from experiment, and a few metals that hardly superconduct, or don't, got transitions of up to 12 K, but no crystal in those tests has 4f moments."}, "notes": ["Spin fluctuations are left out, and if they are strong here they would lower the transition, or remove it. The 4f moments of Er, which would break the pairs and could remove any transition, are left out.", "The remaining notes are on the crystal's structure and ground state.", "Er is calculated as trivalent, with its 4f electrons held in the core, so their moment and levels are left out. Its PAW file is pslibrary's, regenerated with an added f projector that was set by agreement with VASP.", "r²SCAN puts the magnetic metals Cr, Fe and Co too low in energy beside many of their compounds, so one that has been made can seem unstable, most of all where that element is among its competing phases.", "r²SCAN can give a metal moments that are too large, or that the real one lacks, and can choose the wrong order."], "caution": "Some of these results are doubtful; see the notes after them.", "structure": {"cell": {"a": 4.087, "b": 5.299, "c": 8.328}, "sites": [["Er", "4i", 0, 0, 0.2945], ["Co", "4g", 0, 0.2858, 0], ["Al", "2b", 0, 0.5, 0.5]], "relaxed_in": "r²SCAN", "starting_structure": "a calculated one from the Open Quantum Materials Database"}, "values": {"electron_phonon_coupling_lambda": null, "superconducting_temperature_without_4f_moments_K": null}, "ground_state": {"method": "r²SCAN", "program": "our DFT code", "energy_above_hull_meV_per_atom": 5, "magnetic_order_without_4f_moments": "antiferromagnetic"}, "notes_on_the_results": {"notes": ["No value is given. The ground state has moments, which a run in PBEsol didn't keep, and this calculation is of the crystal without them.", "The run's numbers follow all the same. They may be far off.", "Our DFT code relaxed the crystal again in r²SCAN, where its volume is 2.3% smaller and its cell's proportions change by 4%. Linear response gave its harmonic phonons and their coupling to the electrons, on a mesh that stands for a supercell 11 Å wide. The electrons' smearing of 0.4 eV, with which the phonons were calculated, can hide a weak charge-density wave. For the sums over the Fermi surface, the phonons and their coupling were interpolated onto a much denser mesh.", "Coupling: λ = 0.62, with 0.81 states per eV per atom at r²SCAN's Fermi level. The density of states is averaged over much less than 0.1 eV, and a mean over that range differs from it. The phonons that couple have a logarithmic mean of 14.1 meV and a root mean square of 17.1 meV, so λ⟨ω²⟩ = 182 meV². That product goes inversely as the mass of the atoms that move, so it weighs light atoms most, and compares the strength of scattering only between crystals of like masses. The highest phonon is 37.9 meV.", "Phonons under 15.6 meV give half of λ. By wavevector, the 34% of the zone that couples most strongly gives half. The three lowest of the 15 branches give 26%. By the atoms that move, Er gives 0.27, Co gives 0.30 and Al gives 0.05.", "Transition: the isotropic Eliashberg equations give 2.7 K with an assumed repulsion of μ* = 0.13 at the phonons' root mean square energy, 3.9 K with 0.10 and 1.7 K with 0.16. McMillan's formula gives 3.0 K, and Allen and Dynes's 3.1 K.", "The anisotropic equations, which let the gap vary over the Fermi surface as it can in a clean crystal, and follow the density of states away from the Fermi level, give 3.3 K. At a quarter of that temperature, the middle 90% of the states at the Fermi level have gaps of 0.27 to 0.63 meV, a spread of 79% of their mean.", "The coupling makes the electrons 1 + λ = 1.62 times as heavy, and with that their heat capacity over the temperature is γ = 15.42 mJ/(mol K²) per formula unit. The bands alone give a plasma energy of E = 3.3 eV and a Fermi speed of v = 0.30 × 10⁶ m/s, in the mean over directions. Without defects, the London penetration depth is then ħc√(1 + λ)/E = 76 nm. Mitrović's fit gives a superconducting gap of Δ = 0.41 meV for the isotropic transition, and so a coherence length of ħv/(πΔ(1 + λ)) = 95 nm.", "With an eighth of the points on the mesh for the Fermi surface, λ comes out within 1%, and the transition 0.1 K higher. The full mesh's density of states is within 3% of the converged one. The phonons' own mesh wasn't refined. At q = (0, 0.5, 0.5) and q = (0.5, 0, 0.5) in the reciprocal axes of the cell that is given, where a distortion would double the primitive cell, the phonons are merely interpolated, so an instability there could be missed."]}, "run_times": {"this_property": ["Our DFT code, r²SCAN single point, 2 runs (5 atoms): 7 s (120 k-points) and 16 s (1,080 k-points) on 4 vCPUs.", "Our DFT code, r²SCAN relaxation (5 atoms, 480 k-points, 7 steps): 20 s on 4 vCPUs (AMD EPYC).", "Our DFT code, r²SCAN DFPT electron–phonon coupling with its ground state, Boltzmann resistivity and Eliashberg equations (5 atoms, 432 k-points, 16-point q-mesh, 8,192-point fine k- and q-mesh): 17 min on 60 vCPUs (AMD EPYC).", "Together these used 17 vCPU-hours."]}}